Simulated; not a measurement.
{"formula": "TmIr3B2", "space_group": "P6/mmm", "property": "Seebeck coefficient against doping and temperature", "of": {"carriers": "electrons"}, "method": {"name": "Boltzmann equation at a constant relaxation time, on HSE06's bands without spin–orbit coupling, as our own script fitted them to its levels and r²SCAN's", "program": "Our DFT code and BoltzTraP2 26.3.1", "known_error": "In our tests on five undoped semimetals at 300 K, it had the wrong sign in two, and missed the measured coefficients by 8 to 79 μV/K, while it gave another, Fe₂VAl, a false gap of about 1 eV. In later tests with our DFT code on ScAs and WSi₂, whose bands overlap by over 1 eV, it had the right signs, and missed their small coefficients by up to 7 μV/K. Our only test on a doped crystal whose bands overlap by over 0.1 eV in r²SCAN was Cu₃SbSe₄, which is really a semiconductor, and there it missed measured coefficients by up to 370 μV/K. Those tests were with spin–orbit coupling."}, "notes": ["Each mass is that of one parabolic band with as many electrons and the same conductivity or Seebeck coefficient. Those are of the electrons alone, and count the undoped crystal's own among them.", "The values without an axis are for grains of all orientations side by side.", "While one sign of carrier conducts, the coefficient depends on how the relaxation time changes with energy, and not on its length. The second set of values has scattering in proportion to the density of states, which in doped crystals missed measurements by more, nearly always falling short, and sometimes had the wrong sign. Among undoped semimetals it had the measured sign in CoSi, NbP, NbAs, TaAs and ScAs, but on r²SCAN's bands not in Fe₂VAl.", "Doping only moves the Fermi level in the static crystal's bands, which is crude at 10²¹ per cm³. Phonon drag and polarons are left out, and whether the crystal can be so doped or so heated isn't calculated.", "The remaining notes are on the crystal's structure and ground state.", "Tm is calculated as trivalent, with its 4f electrons held in the core, so their moment and levels are left out. Its PAW file is pslibrary's, regenerated with an added f projector that was set by agreement with VASP.", "The ground state's values with spin–orbit coupling are our DFT code's without it, plus the changes that VASP finds in r²SCAN, since our DFT code can't add it with our PAW files that hold 4f electrons in the core."], "caution": "Some of these results are doubtful; see the notes after them.", "values": {"net_doping_per_cm3": [1e+18, 1e+19, 1e+20, 1e+21], "seebeck_coefficient_microvolt_per_K": {"300 K": [-6, -6, -6, -6], "600 K": [-12, -12, -12, -12], "900 K": [-17, -17, -17, -17]}, "seebeck_coefficient_with_scattering_by_density_of_states_microvolt_per_K": {"300 K": [-16, -16, -16, -10], "600 K": [-22, -22, -22, -17], "900 K": [-25, -25, -25, -21]}, "seebeck_coefficient_by_axis_microvolt_per_K": {"a": {"300 K": [-6, -6, -6, -2], "600 K": [-12, -12, -11, -6], "900 K": [-16, -16, -16, -10]}, "c": {"300 K": [-7, -7, -7, -9], "600 K": [-12, -12, -13, -16], "900 K": [-17, -17, -18, -22]}}, "conductivity_over_relaxation_time_1e18_per_ohm_m_s": {"300 K": [390, 390, 390, 410], "600 K": [390, 390, 390, 410], "900 K": [390, 390, 400, 410]}, "conductivity_over_relaxation_time_by_axis_1e18_per_ohm_m_s": {"a": {"300 K": [270, 270, 270, 280], "600 K": [260, 260, 260, 270], "900 K": [260, 260, 260, 270]}, "c": {"300 K": [630, 630, 640, 680], "600 K": [650, 650, 650, 690], "900 K": [670, 670, 670, 710]}}, "undoped_seebeck_coefficient_microvolt_per_K": {"300 K": -6, "600 K": -12, "900 K": -17}, "undoped_seebeck_coefficient_with_scattering_by_density_of_states_microvolt_per_K": {"300 K": -16, "600 K": -22, "900 K": -25}, "undoped_seebeck_coefficient_by_axis_microvolt_per_K": {"a": {"300 K": -6, "600 K": -12, "900 K": -16}, "c": {"300 K": -7, "600 K": -12, "900 K": -17}}, "undoped_conductivity_over_relaxation_time_1e18_per_ohm_m_s": {"300 K": 390, "600 K": 390, "900 K": 390}, "undoped_conductivity_over_relaxation_time_by_axis_1e18_per_ohm_m_s": {"a": {"300 K": 270, "600 K": 260, "900 K": 260}, "c": {"300 K": 630, "600 K": 650, "900 K": 670}}, "undoped_carriers_of_each_sign_per_cm3": {"300 K": 2.2e+21, "600 K": 2.2e+21, "900 K": 2.3e+21}, "fermi_level_above_the_conduction_band_bottom_eV": {"300 K": [0.88, 0.88, 0.88, 0.94], "600 K": [0.88, 0.88, 0.89, 0.95], "900 K": [0.88, 0.88, 0.89, 0.95]}, "conductivity_mass_in_electron_masses": {"300 K": [0.33, 0.33, 0.33, 0.33], "600 K": [0.33, 0.33, 0.33, 0.33], "900 K": [0.34, 0.34, 0.34, 0.34]}, "seebeck_mass_in_electron_masses": {"300 K": [1.5, 1.5, 1.5, 1.4], "600 K": [1.4, 1.4, 1.4, 1.4], "900 K": [1.4, 1.4, 1.4, 1.4]}, "highest_power_factor_over_relaxation_time_1e10_W_per_m_K2_s": {"300 K": 1.6, "600 K": 5.7, "900 K": 12}, "doping_at_that_power_factor_per_cm3": {"300 K": 1e+17, "600 K": 1e+21, "900 K": 1e+21}, "seebeck_coefficient_at_that_power_factor_microvolt_per_K": {"300 K": -6, "600 K": -12, "900 K": -17}, "overlap_of_these_bands_eV": 1.58}, "structure": {"cell": {"a": 5.42, "c": 3.112}, "sites": [["Tm", "1a", 0, 0, 0], ["Ir", "3g", 0.5, 0, 0.5], ["B", "2c", "1/3", "2/3", 0]], "relaxed_in": "r²SCAN", "starting_structure": "a calculated one from the Materials Project"}, "ground_state": {"method": "r²SCAN", "program": "our DFT code", "energy_above_hull_meV_per_atom": 5, "magnetic_order_without_4f_moments": "none"}, "notes_on_the_results": {"notes": ["The bands are r²SCAN's, corrected by a fit to HSE06's own levels at 104 k-points. Near the edges the fit misses a point that is left out of it by about 21 meV, on average.", "The bands have an overlap of 1.58 eV, against an overlap of 1.53 eV in r²SCAN. A narrow gap or an overlap can change much with the method, and these results with it. The 4f electrons of Tm are held in the core. That leaves out their moments, which would scatter the carriers, and their levels, which may lie in the gap and trap them.", "Within 0.3 eV of their bottom, the conduction bands have minima at A (one valley). Near the valence band's top the fit misses one of HSE06's own levels by 32 meV. Valleys with a barrier of under 15 meV between them count as one.", "These bands leave out spin–orbit coupling, which our DFT code can't give with the PAW files that we made to hold 4f in the core. It would change the coefficient wherever it splits or moves a band's edge. In VASP's r²SCAN, the bands have an overlap of 1.44 eV with it, and an overlap of 1.30 eV without.", "BoltzTraP2 interpolated the bands from 781 k-points that symmetry leaves distinct, and misses further points in and around the overlap by about 10 meV.", "If the real crystal has a gap, even HSE06 may leave it too narrow or closed, since the structure was relaxed without one, which can move the bonds that set it.", "The undoped crystal's own electrons and holes change the coefficient by 10 μV/K or more up to 10²¹ per cm³ at 300 K, up to 10²¹ at 600 K and up to 10²¹ at 900 K, and the second set's often at heavier doping and lower temperature too. Those values hang on the overlap, and on giving electrons and holes the same relaxation time.", "The undoped values hang on the overlap, and the coefficient above all on the assumption that electrons and holes have the same relaxation time.", "The highest power factor is sought among the dopings of 10¹⁷ to 10²¹ per cm³ that give the coefficient the carriers' own sign, and leave the Fermi level within 0.5 eV of the overlap. At 300, 600 and 900 K it is still rising at one of those limits. At 300, 600 and 900 K its coefficient is under 100 μV/K in size, so the carriers' own conduction of heat would leave a poor thermoelectric."]}, "run_times": {"this_property": ["Our DFT code, r²SCAN single point with band energies, 8 runs (6 atoms, 832 k-points): from 9 s (bands at 8 k-points) to 19 s (bands at 269 k-points) on 4 vCPUs (AMD EPYC), summing to 1.7 min.", "Gaussian-process model of a hybrid's correction to the bands, 5 runs: 1 to 2 s each on 4 vCPUs (Intel Xeon), summing to 8 s.", "Our DFT code, HSE06 single point with band energies, 4 runs (6 atoms, 112 k-points, light settings): from 94 s (bands at 28 k-points) to 1.9 min (bands at 20 k-points) on 16 vCPUs (AMD EPYC), summing to 6.9 min.", "BoltzTraP2, band interpolation and Boltzmann transport (6 atoms, 11 bands, 781 irreducible k-points): 51 s on 4 vCPUs (Intel Xeon).", "BoltzTraP2, band interpolation and search for valleys (6 atoms, 11 bands, 781 irreducible k-points): 41 s on 4 vCPUs (Intel Xeon).", "Together these used 2.1 vCPU-hours."]}}